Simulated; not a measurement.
{"formula": "Ti6Ga2C", "space_group": "P-62m", "property": "relaxed structure and formation energy", "method": {"name": "r²SCAN", "program": "dft", "known_error": "On alloys and other crystals with few anions or none in our tests, it missed measured formation enthalpies by 0.05 eV per atom and volumes by 1.5% on average. Its competing phases and elements may have used any of our builds. Put on one zero, their energies agreed within 0.13 meV per atom in nine of ten, but about one magnetic run in fifty ended in another state."}, "notes": ["A learned potential took the relaxation's first steps, and DFT finished it. No distortion of lower symmetry was looked for, except any that an order of spins or orbitals brings, so the crystal may be unstable against one.", "The hull is built from a list of measured and predicted phases of these elements, in the same method. Most of those were relaxed by a learned potential and then loosely by DFT, which in a few left the potential's cell as it was.", "In our tests the cohesive energies of 22 transition metals missed by 0.4 eV per atom on average, and a compound carries its elements' errors in proportion.", "The states at the Fermi level are averaged over about 0.1 eV.", "A label such as Ti1 counts that element's sites, in the structure's order.", "The formation energy is relative to ω-Ti (lower in r²SCAN than its usual form), α-Ga and graphite.", "Our list of phases has no other structure of this formula, so none was compared."], "caution": "Some of these results are doubtful; see the notes after them.", "structure": {"cell": {"a": 6.937, "c": 3.188}, "sites": [["Ti", "3f", 0.2319, 0, 0], ["Ti", "3g", 0.6109, 0, 0.5], ["Ga", "2c", "1/3", "2/3", 0], ["C", "1b", 0, 0, 0.5]], "relaxed_in": "r²SCAN", "before_relaxation": {"source": "a calculated one from the Alexandria database", "space_group": "P-62m", "cell": {"a": 6.954, "c": 3.212}, "sites": [["Ti", "3f", 0.2308, 0, 0], ["Ti", "3g", 0.6132, 0, 0.5], ["Ga", "2c", "1/3", "2/3", 0], ["C", "1b", 0, 0, 0.5]]}}, "values": {"formation_energy_eV_per_atom": -0.495, "energy_above_hull_meV_per_atom": 79, "cohesive_energy_eV_per_atom": 5.09, "band_gap_eV": 0.0, "states_at_fermi_level_per_eV_per_atom": 0.54, "unenhanced_sommerfeld_coefficient_mJ_per_K2_per_mol_of_atoms": 1.26, "density_g_per_cm3": 5.48, "volume_Å3_per_atom": 14.76, "magnetic_order": "antiferromagnetic", "kind_of_order_is_decided_in_this_method": false, "net_moment_μB_per_formula_unit": 0.0, "dimensions_of_bonding": 3, "is_polar": false, "nearest_neighbours_Å": {"Ti–C": 2.26, "Ti–Ga": 2.67}, "neighbours": {"Ti1": "2 C at 2.26 Å (89° apart), 2 Ga at 2.73 Å and 10 Ti at 2.79 to 3.19 Å", "Ti2": "4 Ga at 2.67 Å, 1 C at 2.70 Å and 8 Ti (4 at 2.84, 2 at 3.07 and 2 at 3.19 Å)", "Ga": "9 Ti (6 at 2.67 and 3 at 2.73 Å) and 2 Ga at 3.19 Å", "C": "9 Ti (6 at 2.26 and 3 at 2.70 Å)"}, "lowest_mixture_of_other_formulas": [{"formula": "Ti3GaC", "space_group": "Cmcm", "share_of_atoms": 0.556, "formation_energy_eV_per_atom": -0.757, "structure_is_from": "OQMD"}, {"formula": "Ti3Ga", "space_group": "P6_3/mmc", "share_of_atoms": 0.444, "formation_energy_eV_per_atom": -0.346, "structure_is_from": "the Materials Project"}], "energy_above_that_mixture_meV_per_atom": 79}, "notes_on_the_results": {"notes": ["The magnetic order is undecided, since the lowest states are too close to rank with confidence. Only some starts reach its moments, and DFT often gives such a metal moments that the real one lacks, so this one's may not be real."]}, "run_times": {"relaxation_and_ground_state": ["The learned potential PET-MAD, first guess at the structure, which DFT may not use (9 atoms): 12 s on 4 vCPUs (AMD EPYC).", "r²SCAN single point, 12 runs: from 10 s (9 atoms, 300 k-points, light settings) to 44 s (18 atoms, 150 k-points, spin-polarised, light settings) on 4 vCPUs (Intel Xeon), summing to 3.9 min.", "r²SCAN single point, 4 runs (18 atoms, spin-polarised): from 20 s (198 k-points, light settings) to 2.0 min (392 k-points) on 16 vCPUs, summing to 3.9 min.", "r²SCAN relaxation, 2 runs (9 atoms, 324 k-points, 5 steps): 19 to 26 s each on 4 vCPUs (Intel Xeon).", "r²SCAN relaxation (18 atoms, 392 k-points, spin-polarised, 5 steps): 92 s on 16 vCPUs (AMD EPYC).", "r²SCAN single point with band energies (18 atoms, 392 k-points, bands at 171 k-points, spin-polarised): 2.9 min on 16 vCPUs (Intel Xeon).", "Together these used 2.5 vCPU-hours."]}}